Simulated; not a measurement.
{"formula": "Ca2PtZn2", "space_group": "C2/m", "property": "plasma frequency and Fermi velocity", "method": {"name": "r²SCAN", "program": "The DFT code and BoltzTraP2 26.3.1", "known_error": "In our tests on 28 metals, its plasma frequencies missed the measured ones by 13% in the median and were mostly too high, most of all in the magnets Fe and FeSn, at 1.7 and 2.6 times the measured."}, "notes": ["BoltzTraP2 interpolated the bands from 1876 irreducible k-points. The sums over the Fermi surface are at 300 K, without spin–orbit coupling. The plasma frequency is Drude's, unscreened. All electrons are taken to have one mean free path λ, which isn't calculated. Correlations that make electrons heavier are left out."], "values": {"plasma_frequency_eV": 3.55, "rms_fermi_velocity_1e5_m_per_s": 4.54, "resistivity_times_mean_free_path_1e-16_ohm_m2": 19.9, "lowest_plasma_frequency_eV": 3.02, "highest_plasma_frequency_eV": 4.22, "resistivity_times_mean_free_path_along_best_axis_1e-16_ohm_m2": 15.0, "resistivity_times_mean_free_path_along_worst_axis_1e-16_ohm_m2": 24.7}, "structure": {"cell": {"a": 10.586, "b": 4.274, "c": 10.914, "beta": 114.3}, "sites": [["Ca", "4i", 0.0059, 0, 0.3378], ["Ca", "4i", 0.2013, 0, 0.1256], ["Pt", "4i", 0.2885, 0, 0.6688], ["Zn", "4i", 0.3367, 0, 0.4485], ["Zn", "4i", 0.4937, 0, 0.1128]], "relaxed_in": "r²SCAN", "starting_structure": "a calculated one from the Alexandria database"}, "ground_state": {"method": "r²SCAN", "program": "dft", "energy_above_hull_meV_per_atom": 25, "magnetic_order": "none"}, "notes_on_the_results": {"notes": ["The plasma frequency is 4.22 eV along b, 3.30 at 3° from [101] and 3.02 at 5° from [10−1], with a root mean square of 3.55. On their own k-mesh, these sums have 0.52 states per eV and atom at the Fermi level.", "The resistivity times λ is 15.0 × 10⁻¹⁶ Ω m² along b, 23.2 at 12° from [101] and 24.7 at 10° from [10−1], with a harmonic mean of 19.9."]}, "run_times": {"this_property": ["r²SCAN single point with band energies, 8 runs (10 atoms, 240 k-points): from 12 s (bands at 112 k-points) to 30 s (bands at 938 k-points) on 16 vCPUs (AMD EPYC), summing to 3.4 min.", "BoltzTraP2, band interpolation and Boltzmann transport, 4 runs (10 atoms, 7 bands): from 5 s (112 irreducible k-points) to 21 s (1,876 irreducible k-points) on 4 vCPUs (AMD EPYC), summing to 39 s.", "Together these used 56 vCPU-minutes."]}}